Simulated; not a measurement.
{"formula": "Gd2Cu2In", "space_group": "P4/mbm", "property": "surface energy and work function", "of": {"face": "(1 0 0)", "termination": "Gd, with Cu at 0.41 Å beneath it as cut"}, "method": {"name": "r²SCAN on a slab", "program": "dft", "known_error": "In our r²SCAN tests on four faces of Fe and Ni, work functions were 0.25 to 1.0 eV too low, and Fe's mean surface energy matched measurement; other magnets' are untested."}, "notes": ["The slab was started in the crystal's magnetic order, and no other was tried at the face.", "The surface stress is rough: in our test on one face of a metal, it went from 0.8 to 1.9 N/m with the mesh and the thickness.", "The moments are sizes, for each element's outermost atoms, however deep those lie. Each is within a sphere whose radius is about 0.4 of its atom's shortest bond, so a change in that bond at the face changes the value by that alone.", "The cut breaks 13.9 Gd–Cu (2.92 Å), 13.9 Gd–In (3.37 Å) and 6.9 Cu–In (2.99 Å) bonds per nm², for the two new faces together.", "The slab is bare and stoichiometric. A learned potential (PET-OMat, with Tb for Gd) chose its cut and starting positions, from which r²SCAN relaxed it. A reconstruction may have been missed, and no other thickness was tried.", "The remaining notes are on the crystal's structure and ground state.", "r²SCAN can choose the wrong magnetic order in a metal."], "structure": {"cell": {"a": 7.494, "c": 3.845}, "sites": [["Gd", "4g", 0.1738, 0.6738, 0], ["Cu", "4h", 0.3809, 0.8809, 0.5], ["In", "2b", 0, 0, 0.5]], "relaxed_in": "r²SCAN", "starting_structure": "a calculated one from the Open Quantum Materials Database", "slab": {"atoms": 20, "thickness_A": 15.0, "surface_cell": {"a": 3.85, "b": 7.49, "gamma": 90.0}}}, "values": {"surface_energy_J_per_m2": 1.33, "work_function_eV": 3.11, "tensile_surface_stress_averaged_over_directions_N_per_m": 1.1, "outer_atoms_move_out_from_slab_middle_A": {"Gd": -0.12}, "moment_within_spheres_of_topmost_atoms_μB": {"Gd": 7.22}, "their_moment_within_spheres_in_the_crystal_μB": {"Gd": 7.17}}, "ground_state": {"method": "r²SCAN", "program": "dft", "energy_above_hull_meV_per_atom": 0, "magnetic_order": "ferromagnetic"}, "run_times": {"this_property": ["The learned potential PET-OMat, first guess at the structure, which DFT may not use (10 atoms): 11 s on 4 vCPUs (AMD EPYC).", "The learned potential PET-OMat, screening and relaxations of candidate slabs, 3 runs (at most 96 atoms): from 42 s (1 face) to 3.3 min (11 faces) on 16 vCPUs (AMD EPYC), summing to 5.2 min.", "r²SCAN relaxation in a fixed cell, 5 runs (spin-polarised, cell with vacuum): from 73 s (20 atoms, 40 k-points, 4 steps) to 5.5 min (40 atoms, 20 k-points, 6 steps) on 16 vCPUs, summing to 15 min.", "r²SCAN single point, 9 runs (spin-polarised): from 41 s (10 atoms, 1,170 k-points) to 3.6 min (40 atoms, 48 k-points, cell with vacuum) on 16 vCPUs, summing to 18 min.", "Together these used 10 vCPU-hours.", "These runs were for 5 cuts of its faces together."]}}